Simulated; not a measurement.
{"material": "amorphous In₄₇Sn₃₀Zr₂₃ oxide", "nominal_atomic_percent": {"In": 17.0, "O": 63.83, "Sn": 10.85, "Zr": 8.32}, "how_its_cells_were_made": "The learned potential PET-MAD-S 1.6 cooled 6 melts of about 100 atoms (starting temperature 3500 to 4300 K) at 77 to 260 K/ps, with its pressure corrected to DFT's, to 45% of their starting temperature, and then to 300 K in a few ps. VASP, in r²SCAN+rVV10 without spin, then relaxed each glass's atoms and volume at 0 K. Springs kept the hot anions from pairing. So fast a quench leaves more disorder than a real glass has, and the composition may really crystallise or unmix.", "cell": "Number 6 of 6. One cell's values scatter about the glass's.", "atoms_in_the_cell": {"In": 18, "O": 65, "Sn": 11, "Zr": 8}, "structure": {"method": "A learned potential's quench, last relaxed in r²SCAN+rVV10 by our DFT code.", "cubic_cell_side_angstrom": 11.038, "positions_angstrom": {"In": [[5.8, 2.68, 0.42], [0.71, 6.26, 1.5], [8.91, 6.09, 3.96], [10.19, 0.61, 5.74], [6.76, 6.67, 6.86], [2.59, 2.02, 5.12], [3.57, 6.94, 3.73], [8.05, 0.89, 2.74], [1.07, 5.03, 5.05], [10.6, 10.96, 10.9], [2.74, 0.94, 2.05], [3.58, 5.79, 7.1], [1.07, 2.85, 7.59], [2.59, 9.25, 0.21], [0.71, 8.08, 5.63], [6.22, 4.21, 4.47], [5.36, 9.15, 8.53], [8.47, 5.7, 10.01]], "O": [[10.85, 8.13, 1.86], [10.62, 9.75, 4.8], [4.33, 4.97, 3.86], [3.61, 2.36, 3.34], [4.3, 4.83, 8.83], [4.69, 8.63, 4.58], [0.38, 8.33, 7.75], [9.94, 10.64, 7.87], [7.6, 9.16, 8.26], [9.24, 2.35, 1.47], [2.5, 1.66, 8.88], [1.3, 0.91, 6.56], [1.81, 0.21, 3.83], [10.83, 6.12, 10.69], [2.24, 9.35, 6.24], [1.4, 4.16, 9.17], [5.13, 2.28, 6.85], [7.42, 5.21, 8.19], [6.82, 10.54, 3.96], [8.07, 6.76, 0.64], [2.0, 8.58, 3.58], [9.79, 1.44, 3.83], [2.54, 7.25, 0.64], [4.56, 8.94, 10.49], [1.21, 10.62, 1.31], [4.14, 0.49, 5.25], [9.59, 10.46, 1.87], [3.51, 10.27, 8.33], [2.5, 3.79, 6.34], [1.19, 10.01, 9.85], [8.1, 0.59, 6.18], [7.51, 3.85, 10.82], [5.0, 7.41, 7.57], [7.32, 7.38, 5.12], [10.18, 2.35, 6.95], [0.08, 1.94, 10.42], [6.98, 9.27, 1.46], [1.35, 2.75, 1.67], [5.54, 6.33, 10.7], [9.57, 9.13, 10.46], [3.63, 2.11, 0.55], [8.24, 4.66, 5.52], [9.43, 6.78, 8.46], [5.17, 4.3, 1.48], [8.72, 0.82, 10.05], [11.0, 4.93, 7.03], [5.5, 4.96, 6.34], [5.24, 2.5, 9.5], [5.38, 7.3, 2.54], [2.36, 6.69, 8.83], [5.95, 0.0, 9.66], [7.33, 5.13, 2.95], [0.83, 3.1, 4.39], [6.48, 0.98, 1.31], [5.91, 10.91, 7.24], [6.69, 2.22, 4.14], [8.44, 7.97, 3.07], [10.33, 4.92, 2.62], [10.72, 6.57, 4.8], [2.03, 5.57, 2.98], [2.42, 6.59, 5.6], [2.65, 4.65, 0.36], [7.66, 2.55, 8.04], [9.72, 4.15, 9.26], [3.95, 10.31, 1.65]], "Sn": [[10.67, 2.95, 2.78], [8.91, 8.55, 1.24], [9.16, 2.68, 10.53], [3.19, 9.92, 4.61], [3.62, 6.09, 10.32], [5.63, 10.33, 0.52], [6.17, 0.8, 5.44], [0.32, 9.8, 2.94], [9.56, 8.75, 8.49], [6.35, 5.96, 1.43], [6.57, 8.57, 3.64]], "Zr": [[1.58, 10.33, 7.9], [0.43, 5.97, 8.83], [1.95, 2.84, 10.58], [5.91, 3.77, 8.08], [9.09, 3.98, 7.2], [4.46, 1.06, 8.38], [3.32, 4.04, 2.32], [7.85, 0.37, 8.19]]}}, "density": {"method": "The volume that VASP's r²SCAN+rVV10 gave after the learned potential's quench.", "known_error": "It was 4% from the measured density (root mean square) in 45 oxide glasses and dense films.", "g_per_cm3": 6.35}, "thermal_conductivity": {"method": "Calculated by the harmonic theory of Allen and Feldman, in r²SCAN+rVV10 without spin, by our plane-wave PAW DFT code. That relaxed the cell's atoms again at its volume, to 0.003 eV/Å, and found its force constants by perturbation theory, at 500 eV and Γ. They were interpolated to 4×4×4 wavevectors, with the long-ranged forces of the Born charges. A mode's diffusivity sums its couplings to the others by the heat flux, and we gave that sum's delta function a Gaussian's standard deviation of 1 meV, which is four spacings of the lower half of the modes. The modes have Bose–Einstein statistics, and the structure is frozen at every temperature. Anharmonicity, the long free paths of sound waves, any electrons' heat and a film's interfaces are left out.", "known_error": "It usually reads low, and it failed its check on films. For about 55 bulk oxide glasses at room temperature, it gave a median 0.8 of the measured value, and 0.65 to 1.1 for eight in ten. About a quarter of those were measured as diffusivities, which we multiplied by our own heat capacities. For 19 oxide and nitride films the median was 0.8 too, but that range was 0.5 to 1.6, and it predicted the changes between one laboratory's films no better than assuming none. In–Zn and In–Ga–Zn oxides read 0.45 to 0.75, and no oxide of Hf or Zr could be checked. Other temperatures are nearly unchecked, and the cold values can be much lower still, as Si₃N₄'s was at 100 K.", "at_300_k_w_per_m_k": 0.856, "along_x_y_and_z_at_300_k_w_per_m_k": [0.897, 0.867, 0.803], "by_temperature_w_per_m_k": {"100 K": 0.463, "150 K": 0.617, "200 K": 0.726, "250 K": 0.802, "300 K": 0.856, "400 K": 0.922, "500 K": 0.958, "600 K": 0.979}}, "dielectric_response": {"method": "Perturbation theory in r²SCAN+rVV10 by our DFT code, on a shifted 2×2×2 mesh, with the ions' part from the harmonic modes at Γ. One soft mode can dominate that part in a cell.", "known_error": "These weren't themselves checked against measurements. In 356 oxide cells both constants were a median 2% above those of a method in VASP, whose static constant erred by about 25% against measured oxides. That one was 1.6 to 1.8 times too high for five of nine films with much La or Zr, and only 0.4 to 0.6 of the four highest measured constants, those of Nb₂O₅, SrTa₂O₆, LaLuO₃ and a bismuth borate.", "electronic_dielectric_constant": 4.33, "static_dielectric_constant": 17.3, "mean_born_charges_e": {"In": 3.37, "O": -2.22, "Sn": 4.03, "Zr": 4.87}}, "notes_on_the_results": {"remarks": ["1 of the 6 melts showed Bragg peaks at first, and ended amorphous only when cooled again, faster."]}, "run_times": ["r²SCAN+rVV10 relaxation, perturbation theory with a field and Allen–Feldman sums in our DFT code (102 atoms): 616 s on 16 vCPUs (AMD EPYC)."]}